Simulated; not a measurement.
{"formula": "CsYP2O7", "space_group": "P2_1/c", "property": "band gap", "method": {"name": "HSE06, without phonons or spin–orbit coupling, but for the values that name the coupling", "program": "dft"}, "notes": ["Coordinates of k are in the reciprocal axes of the conventional cell."], "structure": {"cell": {"a": 7.927, "b": 10.96, "c": 8.811, "beta": 104.36}, "sites": [["Cs", "4e", 0.1976, 0.1877, 0.0544], ["Y", "4e", 0.2364, 0.5989, 0.2532], ["P", "4e", 0.1305, 0.5977, 0.8214], ["P", "4e", 0.4264, 0.6309, 0.6833], ["O", "4e", 0.0042, 0.5042, 0.728], ["O", "4e", 0.084, 0.7262, 0.7587], ["O", "4e", 0.149, 0.5881, 0.9953], ["O", "4e", 0.319, 0.5633, 0.7938], ["O", "4e", 0.3275, 0.6057, 0.5159], ["O", "4e", 0.395, 0.0716, 0.7722], ["O", "4e", 0.4386, 0.7347, 0.2265]], "relaxed_in": "r²SCAN", "starting_structure": "a calculated one from the Materials Project"}, "values": {"band_gap_eV": 6.94, "gap_type": "indirect, but nearly direct", "valence_top_at": "zone-boundary point k = (0.5, 0, 0)", "conduction_bottom_at": "Γ", "least_direct_gap_eV": 6.97, "least_direct_gap_at": "Γ", "band_gap_with_spin_orbit_eV": 6.94}, "ground_state": {"method": "r²SCAN", "program": "dft", "energy_above_hull_meV_per_atom": 0, "band_gap_eV": 5.9, "magnetic_order": "none"}, "notes_on_the_results": {"notes": ["Spin–orbit coupling doesn't change the gap in r²SCAN on this structure, and so is taken not to change HSE06's."], "on_the_method": {"known_error": "In our tests on 19 crystals other than halides to which it gave over 6 eV, HSE06 missed the measured gap, mostly an edge of absorption, by 0.65 eV on average, and was usually too narrow."}}, "run_times": {"this_property": ["HSE06 single point with band energies (44 atoms, 8 k-points, bands at 4 k-points): 35 s on 32 vCPUs (AMD EPYC).", "r²SCAN+SOC single point with band energies (44 atoms, 16 k-points, with a search for the band edges over many further k-points): 40 s on 16 vCPUs (AMD EPYC).", "Together these used 29 vCPU-minutes.", "Of these, the runs added for a study of the band edges with spin–orbit coupling (methods run: r²SCAN+SOC) used 11 vCPU-minutes.", "A calculation may also rest on runs that weren't added for it."]}}